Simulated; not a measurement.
{"formula": "Cu3AsSe4", "space_group": "I-42m", "property": "barrier to an atom's migration", "of": {"atom": "Cu", "mechanism": "interstitial", "path": "the easiest"}, "method": {"name": "r²SCAN in a supercell, on paths from nudged elastic bands in the learned potential PET-MAD", "program": "The DFT code, with UPET 0.3.1 and ASE 3.30 for the paths", "known_error": "For self-interstitials in our tests, plain r²SCAN was within 0.06 eV of the measured barrier in four pure metals, and 0.8 eV above it in platinum."}, "notes": ["The barrier is the least energy, above the lowest form of one isolated interstitial, at which the hops that were found join into an endless path. The energy to make the interstitial, its binding to other defects, and zero-point motion are left out.", "The potential's own figures, the hops' lengths, the neighbours at the saddle and the size corrections come from structures that the learned potential PET-MAD relaxed and DFT didn't. The potential was trained on r²SCAN.", "Each energy has its own size correction, for the strain between the defect and its periodic copies, which the potential finds in a cell of 320 atoms.", "An element's sites are numbered in the order in which the structure lists them.", "The search follows a limited number of forms and hops, and can miss a lower path.", "Fixed settings of the search for hops, unless a run says otherwise: BFGS relaxes the defect's forms to 0.015 eV/Å or for 150 steps, whichever comes first. Each hop is first relaxed halfway along, in up to 5 of the roomiest ways past the atoms in between. Only hops that may bear on a barrier, and a few more, get a band, by one of those ways. Another way gets one only if its middle lies below that band's top, so a lower way can be missed. A band starts with 5 to 9 images between its ends, and has springs of 1 eV/Å² and the improved tangent. FIRE moves it to 0.3 eV/Å or for 25 steps, and then, with its top image climbing and looser limits for the others, to 0.04 eV/Å or for 80 steps. A band that passes a resting place is split there. A top image that hasn't settled is then moved on its own, by BFGS. A hop is given up if its ends relax to other places, if over 0.12 eV/Å is left on its top image, or if an atom jumps over 2.2 Å between images. In a larger cell BFGS relaxes each form and saddle to 0.01 eV/Å or for 110 steps, with a saddle kept from moving along its band. Any band still running 120 minutes into the search is stopped, and so is any relaxation at 180 minutes.", "Fixed settings of DFT's correction of a hop: it takes up to 10 quasi-Newton steps, which start from the potential's force constants and move no atom over 0.2 Å. They end once the next is predicted to change the energy by under 0.02 eV, or 0.06 after the last that is allowed, and that change is added. A saddle whose first forces reach 0.15 eV/Å (rms) is also tested by a step off it, if any step is left.", "The remaining notes are on the crystal's structure and ground state.", "r²SCAN puts Cu's and Ag's filled d levels too high, so such a compound's gap is typically 0.6 to 1.1 eV too narrow, and can close."], "caution": "Some of these results are doubtful; see the notes after them.", "values": {"barrier_eV": 0.15, "path_crosses_the_crystal": "in the ab plane", "hops_calculated_in_DFT": [{"between": "form C and form A", "length_Å": 2.83, "direction": "along ⟨211⟩", "saddle_above_the_lowest_form_eV": 0.15}, {"between": "form A and form A", "atoms_move_by_Å": [2.78, 2.78], "saddle_above_the_lowest_form_eV": 0.27}], "energy_above_the_lowest_form_eV": {"form B": 0.0, "form C": 0.03, "form A": 0.04}, "neighbours_of_the_moving_atom": {"at_the_limiting_saddle": "3 Se at 2.50 to 2.60 Å, 1 As at 2.58 Å and 3 Cu at 2.41 to 2.73 Å", "nearest_other_atom_there": "Se at 2.97 Å", "nearest_Se_there_had_they_not_moved": "2.42 to 2.65 Å"}, "size_correction_in_the_barrier_eV": 0.03, "by_the_learned_potential_alone": {"barrier_eV": 0.19, "energies_along_the_limiting_hop_without_size_correction_eV": [0.13, 0.15, 0.19, 0.17, 0.14, 0.1, 0.0], "limiting_hop_bows_by_Å": 0.4}}, "structure": {"cell": {"a": 5.566, "c": 11.049}, "sites": [["Cu", "2a", 0, 0, 0], ["Cu", "4d", 0, 0.5, 0.25], ["As", "2b", 0, 0, 0.5], ["Se", "8i", 0.2462, 0.2462, 0.1289]], "relaxed_in": "r²SCAN", "starting_structure": "a calculated one from the Materials Project"}, "ground_state": {"method": "r²SCAN", "program": "dft", "energy_above_hull_meV_per_atom": 0, "magnetic_order": "none"}, "notes_on_the_results": {"notes": ["The supercell has 64 atoms and repeats every 11.1 Å, with the crystal's lattice held. The interstitial is neutral, since the crystal comes out as a metal. If the real one has a gap, its interstitial may be charged, and have another barrier.", "As the potential relaxes it, without DFT, the interstitial can rest in several forms. Form A is at (0.00, 0.50, 0.00), with 4 Se at 2.50 Å and 2 As at 2.92 to 2.96 Å. Form B, which is 0.07 eV higher, is at (0.50, 0.50, 0.24), with 4 Se at 2.46 Å and 1 As at 2.84 Å. Form C, which is 0.11 eV higher, is at (0.34, 0.34, 0.33), with 3 Se at 2.38 to 2.42 Å and 2 As at 3.31 to 3.85 Å. Form D, which is 0.30 eV higher, is a pair of Cu atoms 2.43 Å apart, in place of one on a site of Cu1.", "The potential's figures are counted from its own lowest form, which it puts 0.07 eV below the one that is lowest in r²SCAN.", "For the lowest interstitial, the limiting saddle, the other forms and the other saddle, DFT's energy is that of a structure which the potential relaxed and DFT didn't, since DFT's forces on it were already small.", "On the potential's interstitial and saddle, r²SCAN found forces of 0.04 eV/Å (rms), for which the change from relaxing, under 0.02 eV, was only estimated.", "Of 35 candidate hops, the potential has a finished band for 26. With no correction for the cell's size, it has the limiting hop's top at 0.19 eV. The lowest hops that this calculation left to the potential are one from form B to form C, of 1.57 Å along ⟨221⟩, with its top at 0.22 eV; one from form A to form D, in which 2 atoms move together, by 2.16 and 1.32 Å, at 0.31 eV; one from form C to form A, in which 2 atoms move together, by 2.78 and 2.32 Å, at 0.31 eV. Those with no finished band include one from form D to form D, in which 2 atoms move, by 2.05 and 2.05 Å, whose roughly relaxed middle lies at 0.49 eV.", "Joining hops into one network in all three directions takes 0.21 eV, by a calculation that rests partly on structures which only the potential relaxed.", "In the supercell the potential has 0.19 eV for the saddle that limits its own easiest path, and on the same structures, with no atom moved, a second potential, PET-OMat, has 0.04 eV.", "The remaining notes are on the crystal's structure and ground state.", "Learned potentials relaxed some other structures of this formula and put them higher, and DFT didn't calculate them, so one may still be lower."]}, "run_times": {"this_property": ["The learned potential PET-MAD, relaxations and nudged elastic bands for an interstitial's hops, then single points of the smaller cell in PET-OMat (65 atoms, at least 26 paths, minima and saddles relaxed again with 321 atoms): 19 min on 16 vCPUs (AMD EPYC).", "The learned potential PET-MAD, finite-difference Hessian to precondition DFT's steps, 5 runs (65 atoms): 39 to 44 s each on 4 vCPUs (Intel Xeon), summing to 3.4 min.", "r²SCAN single point, 5 runs (65 atoms, 36 k-points): 2.0 to 2.2 min each on 16 vCPUs (AMD EPYC), summing to 10 min.", "Together these used 8.0 vCPU-hours."]}}